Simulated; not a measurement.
{"property": "core-level binding energies and their shifts (XPS)", "surface": "bare Ru(0001)", "species": "SiHMe3 (trimethylsilane), after a reaction on the surface. It is split into C3H9Si (bonded to the surface's Ru) and H (bonded to the surface's Ru). Within the adsorbate 1 Si–H bond opened.", "structure_from": "r²SCAN+rVV10 in our DFT code relaxed it, after a search with a learned potential. That search was for the whole adsorbate and met this product on the way, so other products may lie lower, and the barrier to it wasn't calculated. In that functional it lies at -2.14 eV from the clean slab and the free adsorbate.", "series": ["Core levels of the products of the adsorption of trimethylsilyl compounds, Me3SiX, on bare Ru(0001), changing the group X", "Core levels of the products of the adsorption of the methylsilanes on bare Ru(0001), changing the number of methyl groups", "Core levels of the products of the adsorption of SiHMe3 on the close-packed faces of bare metals, changing the metal", "Core levels of the products of the adsorption of SiHMe3 on the metals, nitrides and oxides that meet in selective deposition, changing the surface", "Core levels of the products of the adsorption of SiHMe3 on Ru(0001), changing how the surface is ended"], "slab": "The slab was cut from the bulk crystal, with 4 atomic layers. The lowest 2 are held at the bulk's places. Here its cell has 64 Ru, Si, 10 H and 3 C in all, on 1.01 nm², which makes 0.99 of the added species per nm².", "definition": "A binding energy is the energy that takes one electron out of that atom's core shell, with the other electrons relaxed and the nuclei held, as in the main line of an X-ray photoelectron spectrum (XPS). It counts from the Fermi level. For a shift from a gas, the clean face's work function is added. A shift is this line less the other, so that a positive one is a higher binding energy. Its initial-state part is the change in the depth of the shell's Kohn–Sham level without a hole, and its final-state part is the rest, which is negative where the hole is better screened. Satellites, multiplets and vibrations are left out.", "method": "Plane-wave PAW DFT in VASP 6.6.1, in r²SCAN, RPBE and PBEsol, all on that one structure, with a cutoff of 450 eV, real-space projectors, Gaussian smearing of 0.15 eV, a shifted 3×3 mesh, and the Coulomb kernel cut off across the vacuum. The PAW files are Ru, Si_GW, H and C. Each energy is the difference of two self-consistent total energies, with and without the hole (ΔSCF). The hole is spherical and has no spin, and the rest of the core is frozen. The runs have no spin. The electron goes to the Fermi level. Our own classical correction, for a charge and its mirror image with the calculated dipole, takes out the repulsion of the hole's periodic images. Charges are Bader's, from critic2, and count the hole's own. They're only a rough guide to a shift, since a hole makes its atom's basin swell, and the border between two atoms of one element moves easily. So a species' gain of Bader electrons overstates what the hole draws from the slab, most of all where its atom is bonded to the surface. A bond here is a distance within about 0.4 Å of the sum of two covalent radii. For H that is 0.3 Å, so a line's fragment may be named without an H that bridges to the surface.", "scale": "The calculation gives only differences, so each functional is made to match one measured line of each element, which no shift depends on: Si 2p3/2 at 107.1 eV in SiH4 gas (our estimate from the 107.3 eV that Ozaki et al., 2016 give for Si 2p, which we take for the doublet's centre); C 1s at 290.84 eV in CH4 gas (as given by Wang and Chong, 2025); Ru 3d5/2 at 280 eV from the Fermi level in ruthenium (as given by the X-Ray Data Booklet).", "known_errors": "Our lab check was on faces of metals, clean and with atoms or small molecules. r²SCAN missed 19 measured shifts of the substrate's own top atoms by 0.07 eV on average, or 20% of their mean size (RPBE by 0.06 eV and PBEsol by 0.06 eV), and by 0.1 at most, and had the right sign in 15 of the 15 of 0.2 eV or more. It missed 34 binding energies by 0.20 eV on average, or 0.05% (RPBE by 0.26 eV and PBEsol by 0.27 eV), and by 0.7 at most. In a change of those from one species or surface to another it missed by 0.29 eV, or 23% of the changes' mean size. That met our own marks. It had no case like this one, with such a species on this sort of substrate, so these values' errors may be larger. On the molecules by which we chose the PAW files, r²SCAN's shifts differed on average from those of all-electron PySCF, whose whole core relaxes, by 0.18 eV for Si (7%; 6 molecules; 0.11 eV in the final-state part alone), 0.05 eV for C (1%; 10 molecules; 0.03 eV in the final-state part alone) and 0.34 eV for Ru (5%; 3 molecules; 0.07 eV in the final-state part alone). In tests on Al, Cu or Ru, a line moved by 0.02 eV on average and 0.07 at most with the holes twice as far apart, at the same coverage (6 holes, in PBEsol); by 0.01 eV on average and 0.02 at most with a finer k-mesh (6 holes, in PBEsol); by 0.04 eV on average and 0.14 at most with a cutoff of 600 eV and exact projectors (6 holes, in r²SCAN). At the top of a tall species the holes' distance moved one by 0.11 eV. No thicker slab of a metal was tested. No shift of a surface species from a free molecule was checked against measurements, and such a one also has the error of the face's vacuum level. The lines are for this coverage, and include the field of the species in the other cells. In three PBEsol tests outside metals, a quarter of the coverage moved a line by 0.14 to 0.37 eV, or 14 to 27% of the species' change to the vacuum level. A line also depends on its structure: bonds 0.02 Å shorter moved one molecule's Hf 4f by 0.22 eV.", "substrate": {"about": "Its own lines are of a hole in a supercell of 96 atoms of the bulk crystal, at the slab's calculated lattice. The scales' crystals have lattices of their own, so even a pure metal's line can differ a little from the one that sets its scale.", "binding_energy_eV": {"Ru 3d5/2": {"r²SCAN": 279.99, "RPBE": 280.0, "PBEsol": 279.99}}, "clean_face's_work_function_eV": {"r²SCAN": 5.05, "RPBE": 4.87, "PBEsol": 5.17}, "work_function_with_the_species_in_r²SCAN_eV": 4.29}, "lines": [{"line": "Si 2p3/2", "atom": "Si1", "which_is": "Si in C3H9Si, bonded to 3 C, and to 3 Ru of the surface", "atoms_like_it_with_itself": 1, "bond_lengths_ang": {"C": [1.89, 1.93, 1.93], "surface Ru": [2.42, 2.69, 2.7]}, "height_over_the_clean_face's_outermost_heavy_atom_ang": 2.1, "binding_energy_eV": {"r²SCAN": 99.63, "RPBE": 99.67, "PBEsol": 99.7}, "shifts": [{"from": "free SiHMe3's Si bonded to H and 3 C", "eV": {"r²SCAN": -1.29, "RPBE": -1.38, "PBEsol": -1.12}, "initial-state_part_in_r²SCAN_eV": 1.61, "final-state_part_in_r²SCAN_eV": -2.9}], "in_r²SCAN": {"bader_charge_without_and_with_the_hole_e": [2.13, 1.15], "species'_gain_of_bader_electrons_with_the_hole": 1.02, "correction_for_the_hole's_images_already_included_eV": -0.02}}, {"line": "C 1s", "atom": "C2", "which_is": "C in C3H9Si, bonded to 3 H and Si, and to Ru of the surface", "atoms_like_it_with_itself": 2, "bond_lengths_ang": {"H": [1.09, 1.09, 1.13], "Si": [1.93], "surface Ru": [2.51]}, "height_over_the_clean_face's_outermost_heavy_atom_ang": 2.6, "binding_energy_eV": {"r²SCAN": 283.62, "RPBE": 283.65, "PBEsol": 283.66}, "shifts": [{"from": "free SiHMe3's C bonded to 3 H and Si", "eV": {"r²SCAN": -1.26, "RPBE": -1.39, "PBEsol": -1.16}, "initial-state_part_in_r²SCAN_eV": 1.67, "final-state_part_in_r²SCAN_eV": -2.93}], "in_r²SCAN": {"bader_charge_without_and_with_the_hole_e": [-0.76, -1.38], "species'_gain_of_bader_electrons_with_the_hole": 0.59, "correction_for_the_hole's_images_already_included_eV": -0.03}}, {"line": "C 1s", "atom": "C3", "which_is": "C in C3H9Si, bonded to 3 H and Si", "atoms_like_it_with_itself": 1, "bond_lengths_ang": {"H": [1.09, 1.09, 1.1], "Si": [1.89]}, "height_over_the_clean_face's_outermost_heavy_atom_ang": 3.5, "binding_energy_eV": {"r²SCAN": 283.58, "RPBE": 283.64, "PBEsol": 283.6}, "shifts": [{"from": "free SiHMe3's C bonded to 3 H and Si", "eV": {"r²SCAN": -1.3, "RPBE": -1.4, "PBEsol": -1.21}, "initial-state_part_in_r²SCAN_eV": 0.89, "final-state_part_in_r²SCAN_eV": -2.19}], "in_r²SCAN": {"bader_charge_without_and_with_the_hole_e": [-0.66, -1.37], "species'_gain_of_bader_electrons_with_the_hole": 0.56, "correction_for_the_hole's_images_already_included_eV": -0.12}}, {"line": "Ru 3d5/2", "atom": "Ru4", "which_is": "surface Ru bonded to H and 9 Ru, and to C and Si of the species", "atoms_like_it_with_itself": 2, "bond_lengths_ang": {"H": [2.04], "Ru": "2.62 to 2.74", "species C": [2.5], "species Si": [2.7]}, "height_over_the_clean_face's_outermost_heavy_atom_ang": 0.1, "binding_energy_eV": {"r²SCAN": 279.74, "RPBE": 279.75, "PBEsol": 279.77}, "shifts": [{"from": "the substrate's own line", "eV": {"r²SCAN": -0.26, "RPBE": -0.25, "PBEsol": -0.22}, "initial-state_part_in_r²SCAN_eV": -0.21, "final-state_part_in_r²SCAN_eV": -0.05}], "in_r²SCAN": {"bader_charge_without_and_with_the_hole_e": [0.02, -0.25], "correction_for_the_hole's_images_already_included_eV": 0.0}}, {"line": "Ru 3d5/2", "atom": "Ru5", "which_is": "surface Ru bonded to H and 9 Ru", "atoms_like_it_with_itself": 2, "bond_lengths_ang": {"H": [1.9], "Ru": "2.58 to 2.72"}, "height_over_the_clean_face's_outermost_heavy_atom_ang": 0.0, "binding_energy_eV": {"r²SCAN": 279.69, "RPBE": 279.7, "PBEsol": 279.71}, "shifts": [{"from": "the substrate's own line", "eV": {"r²SCAN": -0.3, "RPBE": -0.3, "PBEsol": -0.29}, "initial-state_part_in_r²SCAN_eV": -0.23, "final-state_part_in_r²SCAN_eV": -0.07}], "in_r²SCAN": {"bader_charge_without_and_with_the_hole_e": [0.01, -0.27], "correction_for_the_hole's_images_already_included_eV": 0.0}}, {"line": "Ru 3d5/2", "atom": "Ru6", "which_is": "surface Ru bonded to H and 9 Ru, and to Si of the species", "atoms_like_it_with_itself": 1, "bond_lengths_ang": {"H": [1.85], "Ru": "2.61 to 2.73", "species Si": [2.42]}, "height_over_the_clean_face's_outermost_heavy_atom_ang": 0.1, "binding_energy_eV": {"r²SCAN": 279.6, "RPBE": 279.62, "PBEsol": 279.6}, "shifts": [{"from": "the substrate's own line", "eV": {"r²SCAN": -0.4, "RPBE": -0.38, "PBEsol": -0.39}, "initial-state_part_in_r²SCAN_eV": -0.4, "final-state_part_in_r²SCAN_eV": 0.0}], "in_r²SCAN": {"bader_charge_without_and_with_the_hole_e": [-0.21, -0.48], "correction_for_the_hole's_images_already_included_eV": 0.0}}], "agreement_of_the_functionals": {"shifts_whose_sign_they_agree_on": 6, "shifts_whose_sign_they_disagree_on": 0, "their_mean_span": "0.12 eV, or 16% of the shifts' mean size"}, "clean_face's_top_atoms'_binding_energies_in_r²SCAN_eV": ["Ru bonded to 9 Ru, 0.0 Å deep: 279.65", "Ru bonded to 12 Ru, 2.0 Å deep: 280.16"], "structure": {"about": "In Å, with z along the outward normal. The atoms with lines are numbered, and the rest of the species and the slab's nearest atoms follow.", "cell_ang": [[10.788, 0.0, 0.0], [-5.394, 9.343, 0.0], [0.0, 0.0, 21.0]], "atoms": ["Si1 0.00 0.00 0.00", "C2 1.70 -0.80 0.45", "C3 -1.09 -0.62 1.41", "Ru4 0.25 1.73 -2.05", "Ru5 -2.44 -2.98 -2.12", "Ru6 -1.10 -0.63 -2.07", "H -2.09 -0.18 1.34", "H -0.65 -0.36 2.37", "H -1.21 -1.71 1.35", "C 0.17 1.87 0.45", "H -0.76 2.18 0.92", "H 0.40 2.71 -0.26", "H 1.00 1.94 1.16", "H 2.54 -1.01 -0.26", "H 2.17 -0.12 1.17", "H 1.49 -1.76 0.91", "H -2.44 -1.40 -1.05", "Ru 1.62 -0.64 -2.05", "Ru -2.44 -4.53 -4.18", "Ru -3.78 -2.19 -4.18", "Ru -1.09 -2.19 -4.19", "Ru 0.26 0.15 -4.15", "Ru -1.09 2.48 -4.18", "Ru 1.61 2.48 -4.17", "Ru -3.77 -5.27 -2.14", "Ru -2.44 0.15 -4.19", "Ru -6.45 -0.63 -2.14", "Ru -1.10 -5.29 -2.13", "Ru 0.25 -3.00 -2.14", "Ru -1.11 4.07 -2.14", "Ru -5.15 -2.97 -2.13", "Ru -3.81 -0.62 -2.12", "Ru -2.47 1.72 -2.14", "Ru 2.99 1.73 -2.13", "Ru -2.43 6.35 -2.15"]}, "run_times": ["the ground state of a slab in VASP, in PBEsol and then RPBE and then r²SCAN (78 atoms): 1,345 s on 16 vCPUs (Intel Xeon).", "a core hole of a slab in VASP, in PBEsol and then RPBE and then r²SCAN, 6 runs (78 atoms): 1,128 to 1,649 s each on 16 vCPUs (AMD EPYC, Intel Xeon)."]}